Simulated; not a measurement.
{"formula": "GaIrO4", "space_group": "P2_1/c", "property": "band gap", "method": {"name": "HSE06, without phonons or spin–orbit coupling", "program": "dft", "known_error": "In our one test on a magnet of a 4d or 5d metal HSE06's gap was about 2 eV wider than the measured one, and in 44 magnetic insulators of 3d metals it missed by 0.7 eV on average."}, "notes": ["Whether the gap is direct is judged in the zone of the magnetic cell, which is twice as large as the crystal's primitive cell and folds its bands.", "HSE06 with spin–orbit coupling isn't set up here for magnets.", "Spin–orbit coupling, which is left out, may change this gap.", "An atomic sphere holds only a third to three quarters of a 4d or 5d ion's spin.", "The remaining notes are on the crystal's structure and ground state.", "Without a U, r²SCAN can turn an insulating oxide or halide with moments into a metal.", "The magnetic orders were compared without spin–orbit coupling, which is strong on Ir, and can change which is lowest.", "r²SCAN can give a metal moments that are too large, or that the real one lacks, and can choose the wrong order."], "caution": "Some of these results are doubtful; see the notes after them.", "values": {"band_gap_eV": 1.07, "gap_type": "indirect", "least_direct_gap_eV": 1.25, "band_gap_with_spin_orbit_eV": null, "sizes_of_the_largest_moments_within_atomic_spheres_μB": {"Ir": 0.75, "O": 0.15}}, "structure": {"cell": {"a": 5.48, "b": 4.499, "c": 5.418, "beta": 111.61}, "sites": [["Ga", "2a", 0, 0, 0], ["Ir", "2d", 0.5, 0, 0.5], ["O", "4e", 0.1542, 0.1889, 0.346], ["O", "4e", 0.3511, 0.6998, 0.6557]], "relaxed_in": "r²SCAN", "starting_structure": "a calculated one from the Open Quantum Materials Database"}, "ground_state": {"method": "r²SCAN", "program": "dft", "energy_above_hull_meV_per_atom": 0, "band_gap_eV": 0.0, "band_gap_with_spin_orbit_eV": 0.0, "magnetic_order": "antiferromagnetic"}, "notes_on_the_results": {"notes": ["HSE06 can hold up moments and open a false gap in a compound of a 4d or 5d metal that is really a metal, as many ruthenates and molybdates are.", "The structure was relaxed as a metal's, since r²SCAN leaves it no gap.", "The remaining notes are on the crystal's structure and ground state.", "Spin–orbit coupling takes the ground state's density of states at the Fermi level from 0.09 to 0.14 per eV per atom.", "By the formula's charges, its Ir has four 5d electrons, and in an octahedron spin–orbit coupling usually leaves such an ion with no moment (J = 0). So the real crystal may well have no moments on Ir, and no order of them. In our tests K₂OsBr₆ and Ba₂YIrO₆ kept their moments even with the coupling, though both are really non-magnetic (Warzanowski et al., doi:10.1103/PhysRevB.108.125120, 2023; and Hammerath et al., arXiv:1707.06027, 2017)."]}, "run_times": {"this_property": ["HSE06 single point with band energies, 2 runs (24 atoms, 64 k-points, spin-polarised): 94 s (bands at 1 k-point) and 1.9 min (bands at 5 k-points) on 16 vCPUs (AMD EPYC)."]}}